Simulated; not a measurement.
{"formula": "WRhPt2", "space_group": "Pmmn", "property": "optical response and colour of a metal", "method": {"name": "r²SCAN", "program": "dft", "known_error": "In our tests on 21 metals, its reflectance near 633 nm missed the measured one by 4 percentage points in the median, but by 19 to 28 in copper, TiN and AuAl₂, and in an earlier test by 38 in VN."}, "notes": ["The spectrum is that of independent particles, without local fields or spin–orbit coupling. The free electrons' damping isn't calculated, but taken as 0.1 eV. The transitions between bands are smeared by 0.1 eV, and their lifetimes, which would smooth peaks and dips, are left out.", "A reflectance is a flat surface's at normal incidence, and the colour is that of its mirror reflection in daylight. They and ε are means over polarisations. The film is free-standing and has that mean ε, and the sunlight is AM1.5G. The sphere is far smaller than the wavelength, and a value for a range is a mean over photon energy.", "The lowest plasmon is taken as the first energy at which ε₁ rises through zero with an ε₂ under 2, or under 5 if that zero is sharp."], "values": {"unscreened_plasma_energy_of_free_electrons_eV": 3.54, "least_unscreened_plasma_energy_over_polarisations_eV": 2.3, "polarisation_of_plasmon_and_onset": "along b", "lowest_plasmon_eV": null, "interband_onset_eV": null, "reflectance_percent": {"450 nm": 65, "550 nm": 64, "633 nm": 62, "650 nm": 61}, "permittivity_at_633_nm": {"ε1": 18, "ε2": 44}, "interband_ε2": {"0.5 eV": 62, "0.75 eV": 58, "1 eV": 47, "1.25 eV": 38, "1.5 eV": 31, "2 eV": 45, "3 eV": 30, "5 eV": 9.4}, "colour_CIELAB": {"L*": 84, "a*": -1, "b*": -1, "C*": 1}, "sunlight_absorbed_by_an_opaque_piece_percent": 37, "daylight_through_a_10_nm_film_percent": 8, "width_of_hyperbolic_range_eV": 0.0, "absorption_of_a_small_sphere_in_water_um2_per_um3": {"400 to 700 nm": 6.6, "700 to 1350 nm": 2.9}, "mean_interband_ε2_from_800_to_2500_nm": 47}, "structure": {"origin_choice": 2, "cell": {"a": 4.48, "b": 5.477, "c": 4.829}, "sites": [["W", "2a", 0.25, 0.25, 0.1556], ["Rh", "2b", 0.25, 0.75, 0.1491], ["Pt", "4e", 0.25, 0.5006, 0.6644]], "relaxed_in": "r²SCAN", "starting_structure": "a calculated one from the Alexandria database"}, "ground_state": {"method": "r²SCAN", "program": "dft", "energy_above_hull_meV_per_atom": 0, "magnetic_order": "none"}, "notes_on_the_results": {"notes": ["The free electrons' plasma energy is 3.54 eV (3.7 along a, 4.3 along b and 2.3 along c). The plasmon is given for light polarised along b, where the crystal conducts best. That polarisation's ε₁ first rises through zero at 1.05 eV, but with an ε₂ of 40 that is too damped to count as a plasmon. That polarisation has no plasmon up to 24 eV.", "Up to 8 eV, the mean ε₂ of the transitions between bands has a local peak of 46 at 2.1 eV. For light polarised along b, the ε₂ of the transitions between bands is already over 1 at 0.3 eV, the lowest energy that is looked at, so no onset is given.", "At 633 nm, depending on the polarisation, it reflects 61% along a, 62% along b and 63% along c, a contrast of 2 points.", "The absorption of a small sphere of it in water has no strong, clear peak between 0.5 and 5 eV, but rises to 50 μm² per μm³ by 5 eV. The sphere's plasmon needs ε₁ near −3.5 and a small ε₂.", "From 0.3 eV, the lowest energy that is looked at, to 1.04 eV, ε₁ is negative for one polarisation and positive for another, and that is the widest of several such stretches. But to count as hyperbolic it has to be larger in size than ε₂ in both, and no such range is 0.05 eV wide. Within that stretch it comes nearest at 0.35 eV, where ε is −29 + 91i along a, −66 + 107i along b and 30 + 50i along c."]}, "run_times": {"this_property": ["r²SCAN single point with independent-particle optics (8 atoms, 504 k-points, 252-point k-mesh for the optics, 145 bands, k·p interpolation between the k-points): 2.1 min on 4 vCPUs (AMD EPYC)."]}}